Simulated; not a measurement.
{"formula": "CaPbGeBr6", "space_group": "P-31c", "property": "Bader charges", "method": {"name": "r²SCAN+rVV10, with Bader's analysis of the density", "program": "our DFT code", "known_error": "In our tests on over 100 crystals, our DFT code's and VASP's mean charges of an element differed by 0.01 e in the median, and by about 0.3 e at most, in perchlorates, where our DFT code's match a calculation with all the electrons."}, "notes": ["A Bader charge is not an oxidation state: in a salt it's usually smaller, and in an alloy it also counts how the atoms share the space.", "Our own script averages the atoms' charges, and gives any maximum of the density on a bond between two like atoms of a non-metal or metalloid to those atoms.", "The values leave out spin–orbit coupling.", "The remaining notes are on the crystal's structure and ground state.", "Without spin–orbit coupling, the gap in r²SCAN+rVV10 of a halide of Tl or Pb is typically about 10% too narrow.", "With spin–orbit coupling a gap in r²SCAN+rVV10 is usually too narrow, so it needn't be nearer the real one than the gap without."], "values": {"mean_charges_e": {"Ca": 1.56, "Pb": 1.24, "Ge": 1.03, "Br": -0.64}, "mean_basin_volumes_Å3": {"Ca": 13.7, "Pb": 25.6, "Ge": 17.4, "Br": 38.9}}, "structure": {"cell": {"a": 7.202, "c": 13.022}, "sites": [["Ca", "2c", "1/3", "2/3", 0.25], ["Pb", "2b", 0, 0, 0], ["Ge", "2d", "2/3", "1/3", 0.25], ["Br", "12i", 0.0091, 0.356, 0.6269]], "relaxed_in": "r²SCAN+rVV10", "starting_structure": "a calculated one from the Alexandria database"}, "ground_state": {"method": "r²SCAN+rVV10", "program": "our DFT code", "energy_above_hull_meV_per_atom": 30, "magnetic_order": "none"}, "run_times": {"this_property": ["Our DFT code, r²SCAN+rVV10 single point with Bader charges (18 atoms, 75 k-points): 13 s on 16 vCPUs (Intel Xeon)."]}}